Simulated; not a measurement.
{"formula": "AlP", "space_group": "F-43m", "property": "a dopant's or impurity's charge states, levels and formation energy", "of": {"defect": "O on P's site"}, "series": ["Guests on P's site in AlP (F-43m)", "O on P's site in different crystals"], "results": {"r²SCAN": {"method": {"name": "r²SCAN supercell at one k-point, searched from several starting structures in PBEsol, corrected for its size, and set against HSE06's band edges, with the energies of the states that are stable or nearly so from a larger supercell of 128 atoms", "program": "VASP 6.6.1 for the supercells and the alignment of the band edges, and our DFT code for the host's permittivities, gap in HSE06 and competing phases, with our own scripts for the search, the relaxations and the size correction", "known_error": "As it's run here, 16 levels of single donors were 0.12 eV from measured ones on average, or 39% of their mean depth. It gave no value for 4 more, which may be the harder ones. The tests of the method as it's run here weren't blind: the calculation, and our rules for which values count, were refined after results on those cases had been seen, though nothing was fitted to them. With earlier builds and no larger supercell, a blind test missed our pass mark on 20 donors, whose depths were 0.15 eV from measured ones on average (75% of the mean depth). Formation energies were checked only for 8 interstitial 3d metals in Si, and were 0.43 eV (16%) from measured ones on average, and mostly too low.", "formation_energies": "They are VASP's, all raised by 0.08 eV, which is our DFT code's difference from it on single points at a charge of +1, each with its own elements. That is because VASP's PAW files here are lighter."}, "values": {"host_band_gap_in_HSE06_eV": 2.28, "stable_charges": null, "transition_levels": [{"charges": "+1/0", "above_valence_band_eV": null, "below_conduction_band_eV": null}, {"charges": "0/-1", "above_valence_band_eV": null, "below_conduction_band_eV": null}], "formation_energy_with_fermi_level_at_valence_band_top_eV": {"+1": 1.14, "0": null, "-1": 4.99}, "formation_energy_with_fermi_level_in_mid_gap_eV": null, "growth_for_these_energies": {"favours_the_defect": "most", "chemical_potentials_from_elements_at_0_K_eV": {"O": -5.51, "P": -1.49}, "in_equilibrium_with": ["elemental Al", "solid Al₂O₃ from the Materials Project"]}, "unpaired_electrons": {"+1": 0, "0": 1, "-1": 0}}, "bader_charges": {"method": "Bader's partition of r²SCAN's density in our DFT code, on VASP's structures and spins, in units of e. They are usually much smaller than formal charges.", "by_the_cell's_charge": {"+1": {"guest": -1.76, "atom_that_it_replaces": -2.21, "nearest_neighbours": [{"element": "Al", "count": 3, "mean_charge": 2.28, "in_the_perfect_crystal": 2.21}]}, "−1": {"guest": -1.82, "atom_that_it_replaces": -2.21, "nearest_neighbours": [{"element": "Al", "count": 3, "mean_charge": 2.14, "in_the_perfect_crystal": 2.21}]}}}, "second_code": {"method": "Our DFT code repeated the stable states in r²SCAN as single points on VASP's structures and spins, with its own PAW files and its own energies of the elements. It then searched each for a lower electronic state, with the spin free and the atoms held. The structures, the band edges, any change in a larger supercell and any hydrogen-like estimate are taken from the first calculation, so those aren't checked. For a localised carrier only the closed shell at its structure was repeated, since its energy is taken from that.", "search_by_charge": {"+1": "It found no state more than 0.05 eV lower.", "−1": "It found no state more than 0.05 eV lower."}}}, "HSE06": {"method": {"name": "HSE06 supercell at one k-point, with the atoms relaxed from where r²SCAN left them after a search in PBEsol, and corrected for its size, with r²SCAN's changes of energy in a larger supercell of 128 atoms", "program": "Our DFT code, after the semilocal runs in VASP 6.6.1, with our own scripts for the search, the relaxations and the size correction", "known_error": "As it's run here, 19 levels of single donors were 0.10 eV from measured ones on average, or 32% of their mean depth. It gave no value for 1 more, which may be the harder ones. The tests of the method as it's run here weren't blind: the calculation, and our rules for which values count, were refined after results on those cases had been seen, though nothing was fitted to them. With an earlier build of VASP, no larger supercell and the atoms held, a blind test missed our pass mark on 20 donors, whose depths were 0.13 eV from measured ones on average (59% of the mean depth)."}, "values": {"host_band_gap_eV": 2.28, "stable_charges": [1, 0, -1], "transition_levels": [{"charges": "+1/0", "above_valence_band_eV": 1.76, "below_conduction_band_eV": 0.52}, {"charges": "0/-1", "above_valence_band_eV": 2.0, "below_conduction_band_eV": 0.28}], "capture_of_a_carrier": {"charge_before": 0, "captures": "hole", "zero_phonon_line_eV": 1.76, "relaxation_energy_eV": 0.54, "mean_phonon_energy_meV": 38, "huang_rhys_factor": 14.3, "classical_barrier_to_nonradiative_capture_eV": 0.68, "emission_peak_if_radiative_eV": 1.22, "emission_width_at_300_K_eV": 0.43}}}, "DD-RSH-CAM": {"method": {"name": "DD-RSH-CAM supercell at one k-point, with the atoms relaxed from where r²SCAN left them after a search in PBEsol, and corrected for its size, with r²SCAN's changes of energy in a larger supercell of 128 atoms", "program": "Our DFT code, after the semilocal runs in VASP 6.6.1, with our own scripts for the search, the relaxations and the size correction", "known_error": "As it's run here, 20 levels of single donors were 0.15 eV from measured ones on average, or 50% of their mean depth, and mostly too deep. The tests of the method as it's run here weren't blind: the calculation, and our rules for which values count, were refined after results on those cases had been seen, though nothing was fitted to them. With an earlier build of VASP, no larger supercell and the atoms held, a blind test missed our pass mark on 17 donors, whose depths were 0.19 eV from measured ones on average (79% of the mean depth)."}, "values": {"host_band_gap_eV": 2.49, "stable_charges": [1, 0, -1], "transition_levels": [{"charges": "+1/0", "above_valence_band_eV": 1.84, "below_conduction_band_eV": 0.65}, {"charges": "0/-1", "above_valence_band_eV": 2.09, "below_conduction_band_eV": 0.4}]}}}, "formation_energy_from_the_elements_in_mid_gap": {"about": "The guest comes from its element at 0 K, and any atom that it replaces returns to its own, so no compound limits their chemical potentials. The Fermi level is in the middle of HSE06's gap, and each method has its own lowest charge there. The elements have r²SCAN's structures and magnetic orders in each method, but for weak moments and moves worth under 0.05 eV, and any change that r²SCAN found in a larger supercell is added in each. Unless it's noted otherwise, the r²SCAN and rev-vdW-DF2 values are VASP's, shifted by our DFT code's difference from it on single points in r²SCAN. The HSE06 value comes from the same code and supercells as its levels, with no dispersion forces. The rev-vdW-DF2 value comes from single points in VASP on r²SCAN's structures and spins, at each charge within 0.5 eV of the lowest in r²SCAN. HSE06's and rev-vdW-DF2's formation energies haven't been checked against measurements.", "r²SCAN": {"no_value": "It isn't settled in this method."}, "HSE06": {"program": "our DFT code", "charge": 1, "energy_eV": -1.49, "by_charge_with_fermi_level_at_valence_band_top_eV": {"+1": -2.63, "0": -0.88, "−1": 1.13}}, "rev-vdW-DF2": {"no_value": "It isn't settled in this method."}}, "explaining_quantities": {"about": "These are for the first supercell, and the charges that came out stable, except those whose energy is only an estimate. Each functional relaxes from the last one's structure, and stops once it's predicted to gain under 8 meV more (16 in r²SCAN, after its first step), so distances may be a few hundredths of an Å off its own minimum, or still the last one's. One k-point can split bonds that should be equal, by as much as 6% for a soft centre in a narrow gap, and so a splitting of that size doesn't show a real distortion. A guest's move off its site may be false too. Orbitals are Kohn–Sham ones at the supercell's one k-point, which misses the band edges, and count from that functional's own valence-band top with no correction for the cell's charge, so they aren't transition levels. The nearest atoms needn't all be bonded.", "host_band_edges_on_r²SCAN's_structure_with_the_mean_potentials_aligned": {"r²SCAN": {"valence_band_top_eV": 0.0, "conduction_band_bottom_eV": 1.93}, "HSE06": {"valence_band_top_eV": -0.3, "conduction_band_bottom_eV": 1.98}}, "host_static_permittivity_in_r²SCAN_principal_values": [9.5, 9.5, 9.5], "r²SCAN": {"moments_and_shares": "within VASP's atomic spheres", "nearest_atoms_of_the_replaced_atom_Å": {"Al": [2.37, 2.37, 2.37, 2.37]}, "by_charge": {"+1": {"is_settled": false, "no_atom_moved_in_this_functional": true, "nearest_atoms_Å": {"Al": [1.94, 1.95, 1.95, 3.44]}, "guest_off_its_site_Å": 0.48, "largest_move_of_a_host_atom_Å": 0.58, "the_cell's_moment_μB": 0, "highest_filled_orbital": {"eV": -0.08, "percent_on_the_guest": 1}, "lowest_empty_orbital": {"eV": 1.9, "percent_on_the_guest": 12}}, "0": {"is_settled": false, "nearest_atoms_Å": {"Al": [1.93, 1.93, 1.94, 3.13]}, "guest_off_its_site_Å": 0.57, "largest_move_of_a_host_atom_Å": 0.32, "percent_of_the_trapped_carrier_on_the_guest": 15}, "-1": {"is_settled": false, "nearest_atoms_Å": {"Al": [1.85, 1.85, 2.0, 3.03]}, "guest_off_its_site_Å": 0.8, "largest_move_of_a_host_atom_Å": 0.71, "the_cell's_moment_μB": 0, "highest_filled_orbital": {"eV": 1.03, "percent_on_the_guest": 19}, "lowest_empty_orbital": {"eV": 2.53, "percent_on_the_guest": 2}}}}, "HSE06": {"moments_and_shares": "Hirshfeld's and Voronoi's, in our DFT code", "nearest_atoms_of_the_replaced_atom_Å": {"Al": [2.37, 2.37, 2.37, 2.37]}, "by_charge": {"+1": {"no_atom_moved_in_this_functional": true, "nearest_atoms_Å": {"Al": [1.94, 1.95, 1.95, 3.44]}, "guest_off_its_site_Å": 0.48, "largest_move_of_a_host_atom_Å": 0.58, "the_cell's_moment_μB": 0, "highest_filled_orbital": {"eV": -0.13, "percent_on_the_guest": 0}, "lowest_empty_orbital": {"eV": 2.33, "percent_on_the_guest": 8}}, "0": {"nearest_atoms_Å": {"Al": [1.92, 1.92, 1.93, 3.13]}, "guest_off_its_site_Å": 0.6, "largest_move_of_a_host_atom_Å": 0.33, "the_cell's_moment_μB": 1, "moment_on_the_guest_μB": 0.07, "highest_filled_orbital": {"eV": 1.42, "percent_on_the_guest": 11}, "lowest_empty_orbital": {"eV": 2.48, "percent_on_the_guest": 10}}, "-1": {"nearest_atoms_Å": {"Al": [1.85, 1.85, 2.0, 3.02]}, "guest_off_its_site_Å": 0.81, "largest_move_of_a_host_atom_Å": 0.74, "the_cell's_moment_μB": 0, "highest_filled_orbital": {"eV": 0.95, "percent_on_the_guest": 10}, "lowest_empty_orbital": {"eV": 2.9, "percent_on_the_guest": 1}}}}, "DD-RSH-CAM": {"moments_and_shares": "Hirshfeld's and Voronoi's, in our DFT code", "nearest_atoms_of_the_replaced_atom_Å": {"Al": [2.37, 2.37, 2.37, 2.37]}, "by_charge": {"+1": {"nearest_atoms_Å": {"Al": [1.94, 1.94, 1.94], "P": [3.44]}, "guest_off_its_site_Å": 0.5, "largest_move_of_a_host_atom_Å": 0.58, "the_cell's_moment_μB": 0, "highest_filled_orbital": {"eV": -0.13, "percent_on_the_guest": 0}, "lowest_empty_orbital": {"eV": 2.54, "percent_on_the_guest": 8}}, "0": {"nearest_atoms_Å": {"Al": [1.9, 1.9, 1.9, 3.13]}, "guest_off_its_site_Å": 0.6, "largest_move_of_a_host_atom_Å": 0.35, "the_cell's_moment_μB": 1, "moment_on_the_guest_μB": 0.08, "highest_filled_orbital": {"eV": 1.35, "percent_on_the_guest": 11}, "lowest_empty_orbital": {"eV": 2.63, "percent_on_the_guest": 10}}, "-1": {"nearest_atoms_Å": {"Al": [1.83, 1.84, 1.98, 3.02]}, "guest_off_its_site_Å": 0.8, "largest_move_of_a_host_atom_Å": 0.74, "the_cell's_moment_μB": 0, "highest_filled_orbital": {"eV": 0.94, "percent_on_the_guest": 9}, "lowest_empty_orbital": {"eV": 3.11, "percent_on_the_guest": 1}}}}}, "structure": {"host": {"relaxed_in": "r²SCAN", "relaxed_by": "our DFT code", "cell": {"a": 5.478}, "sites": [["Al", "4a", 0, 0, 0], ["P", "4c", 0.25, 0.25, 0.25]], "starting_structure": "a measured one from the Crystallography Open Database"}, "defect_in_r²SCAN": {"supercell_vectors_Å": [[-8.218, 0.0, 8.218], [0.0, 8.218, 8.218], [-8.218, 8.218, 0.0]], "the_16_nearest_atoms_from_the_guest_by_charge_Å": {"+1, not settled": [["Al", -0.97, -0.97, -1.37], ["Al", -0.97, 1.38, 0.97], ["Al", 1.38, -0.97, 0.97], ["Al", 1.97, 2.0, -1.98], ["P", 0.22, -2.43, 2.44], ["P", -2.44, -2.43, -0.22], ["P", -2.44, 0.24, 2.44], ["P", 2.93, -2.38, -0.26], ["P", 0.26, -2.38, -2.93], ["P", 2.92, 0.26, 2.39], ["P", -2.39, 0.26, -2.92], ["P", 0.26, 2.93, 2.39], ["P", -2.39, 2.94, -0.26], ["Al", -1.12, -3.87, 1.12], ["Al", -1.12, -1.11, 3.87], ["Al", -3.88, -1.11, 1.12]], "0, not settled": [["Al", -0.92, -0.91, -1.43], ["Al", 1.43, -0.91, 0.92], ["Al", -0.92, 1.44, 0.92], ["Al", 1.8, 1.82, -1.81], ["P", 0.29, -2.38, 2.4], ["P", -2.4, -2.38, -0.3], ["P", -2.39, 0.31, 2.39], ["P", 2.98, -2.33, -0.32], ["P", 0.31, -2.33, -2.98], ["P", 2.98, 0.32, 2.35], ["P", -2.35, 0.32, -2.99], ["P", 0.31, 3.0, 2.35], ["P", -2.35, 3.0, -0.31], ["Al", -1.07, -3.8, 1.07], ["Al", -1.07, -1.06, 3.81], ["Al", -3.81, -1.06, 1.07]], "-1, not settled": [["Al", -0.95, -0.74, -1.41], ["Al", 1.41, -0.74, 0.95], ["Al", -0.59, 1.81, 0.6], ["Al", 1.46, 2.22, -1.45], ["P", -2.46, -2.12, -0.25], ["P", 0.26, -2.12, 2.46], ["P", -2.31, 0.73, 2.31], ["P", 2.98, -2.05, -0.3], ["P", 0.3, -2.05, -2.98], ["P", 2.93, 0.62, 2.35], ["P", -2.35, 0.61, -2.93], ["Al", -1.11, -3.5, 1.11], ["Al", -3.78, -0.68, 1.11], ["Al", -1.1, -0.68, 3.78], ["P", -2.35, 3.37, -0.3], ["P", 0.3, 3.37, 2.36]]}}}, "notes": {"on all the methods": ["Charges from +1 to −1 were calculated, in a supercell of 54 atoms whose images lie 11.6 Å apart. There, at one mean-value k-point, away from Γ, VASP relaxed 34 defect structures with PBEsol, and then, with r²SCAN, the best at each charge that the defect held. A relaxation stops, often at its first step in the second functional, once it is predicted to gain under 4 meV more in the first or 8 meV in the second (16 after its first step), and that gain is counted. One that runs out of steps may have up to 50 meV left. The size correction (after Kumagai and Oba) uses a static permittivity of 9.5. Of the structures in PBEsol, 20 began from random distortions, at charges of +1, 0 and −1. Where PBEsol left other forms near the best there, the lowest few were relaxed in r²SCAN too. Last, three in PBEsol began from the best structure of a nearby charge. That stage found no clearly lower state that is counted.", "Only the nearest neighbours are listed, so longer bonds may be left out.", "Every value leaves out spin–orbit coupling, which in r²SCAN narrows the host's gap by 0.02 eV (1%).", "The host was relaxed with its symmetry kept. On a coarser k-mesh that both codes took, VASP's gap with the supercell's PAW files differs from our DFT code's in HSE06 by +0.004 eV (+0.2%), and in DD-RSH-CAM by +0.014 eV (+0.6%).", "DD-RSH-CAM's share of exact exchange comes from the electronic permittivity in r²SCAN, and wasn't made self-consistent. Fitted to the screening in the random-phase approximation on r²SCAN's bands, its inverse range is 1.23 Å⁻¹.", "The search can still miss a lower structure. In 91 settled defects of a random sample, twelve further random starting structures at each charge that they held lowered the least energy at some Fermi level by over 0.1 eV in 11, in r²SCAN's first supercell. The median of those falls was 0.4 eV (17% of the gap), and the largest 1.9 eV. Counting unstable charges too, 27 of 424 states fell by over 0.1 eV. This record's values include no such further random structures.", "To scale any error here, 0.1 eV is 4.4% of this crystal's gap in HSE06. The tests and other runs of ours that the methods' notes cite mostly used earlier builds of the programs."], "on r²SCAN": ["Aligned by the mean electrostatic potential, HSE06's valence-band top lies 0.30 eV below r²SCAN's, and its conduction-band bottom 0.05 eV above r²SCAN's, whose gap is 1.93 eV with the supercell's settings. Unless it is said below, a deep level stays put while those edges move, so its depth changes by that edge's shift.", "With r²SCAN, VASP also relaxed the states that are stable or nearly so in a larger supercell, of 128 atoms whose images lie 15.5 Å apart, and corrected them likewise. That changed their energies by −0.07 eV at +1, −0.09 eV at 0, −0.08 eV at 0 with the electron trapped and −0.15 eV at −1. The results include those changes, while the structures are the first cell's. Any other charge takes the change of the nearest one that was repeated without a trapped carrier. Counting from the valence-band top, the first cell alone gave (+1/0) at 1.60 eV. Not all of that is settled.", "The charges' crossing (+1/−1) lies 1.92 eV above the valence-band top.", "At a charge of +1, it has 3 Al at 1.94 Å, where P had 4 Al at 2.37 Å (of which 1 Al is now 3.44 Å away), and lies 0.5 Å off the site. At a charge of −1, it has 3 Al at 1.85 to 2.00 Å, where P had 4 Al at 2.37 Å (of which 1 Al is now 3.03 Å away), and lies 0.8 Å off the site, and one Al atom has moved 0.7 Å towards the defect's site. At a charge of 0 the defect has the localised electron. 31% of its orbital is on one Al, with 15% on one O and 6% on one P nearby. The Al's 3 bonds to P, of 2.32 Å, lengthen by 0.04 Å. The Al moves 0.39 Å relative to those neighbours.", "The following capture's numbers are only for information, and aren't settled, since the energy of one of its two charges isn't. At a charge of 0 the defect can capture a hole from the valence-band top, which frees 1.59 eV. The atoms then move, by 2.2 amu^½ Å in mass-weighted distance, and give 0.47 eV to phonons, so the emission peaks at 1.12 eV. That relaxation includes its change of +0.07 eV from the first supercell to the larger one in r²SCAN. Of the first supercell's 0.40 eV, 0.07 eV is the correction for the cell's size, mostly for the ions' polarisation beyond it. The motion and its forces are only those within the cell. By the forces that set off that motion, the phonons' mean energy is 38 meV, and so the Huang–Rhys factor is 12. That makes the band 0.31 eV wide at half its height in the cold, and 0.40 eV at 300 K. The two states' parabolas cross 0.67 eV up, which is the classical barrier to capture without light. Any error in HSE06's gap passes into these energies.", "At a charge of 0 the electron is loosely trapped. In our tests such ones came out up to 1.1 eV deeper than in HSE06, so that charge's energy and levels aren't settled. That charge may be the lowest in mid-gap, so the energy there isn't settled.", "These numbers aren't settled, and are only for information. The charges that came out stable are +1, 0 and −1. With the Fermi level at the valence-band top, the formation energy came out at 2.73 eV at a charge of 0. A localised carrier's energy is from an orbital of the distorted cell without it, and moves with its band edge from r²SCAN to HSE06. Counted from the valence-band top, the runs put the level (+1/0) at 1.59 eV and the level (0/−1) at 2.26 eV. In mid-gap the formation energy came out at 2.28 eV.", "O₂ is taken as no richer than at 1000 K and 1 bar, and all else is at 0 K.", "The chemical potentials rest on energies at 0 K in r²SCAN, by our DFT code, of the elements, the host and any competing phases, each relaxed within its symmetry and searched for lower magnetic states in small cells. Those phases were picked from lists of known and predicted crystals by earlier calculations and learned potentials' estimates, so one may have been missed. Unmeasured cells that seem to be only the host with a little of the guest weren't counted."], "on HSE06": ["Our DFT code then relaxed the perfect cell and four of the defect's structures in HSE06, on the same lattice. The perfect cell's atoms hardly moved. The valence-band top is the perfect cell's highest level, moved by HSE06's step from its k-point to the true top, and the gap of 2.3 eV is HSE06's by our DFT code.", "At each structure's end our DFT code searched for a lower electronic state, with the net spin free. The atoms were held in that search, so it can miss a state that is lower only once they have moved. For the states that count it found none more than 0.03 eV lower.", "With r²SCAN, VASP also relaxed the states that are stable or nearly so in a larger supercell, of 128 atoms whose images lie 15.5 Å apart, and corrected them likewise. That changed their energies by −0.07 eV at +1, −0.08 eV at 0 and −0.15 eV at −1. HSE06 wasn't run in that cell, and its energies at those charges are given the same changes. Any other charge takes the change of the nearest one that was repeated without a trapped carrier. Where its own electron is spread and not trapped, that state takes the change of the one without it.", "As the Fermi level rises through the gap, the defect's charge goes from +1 to 0, then −1. (+1/0) lies 1.76 eV above the valence-band top and 0.52 eV below the conduction-band bottom. (0/−1) lies 2.00 eV above the valence-band top and 0.28 eV below the conduction-band bottom.", "Counting from the valence-band top, the study from r²SCAN's energies, in the same gap, has (+1/0) at 1.59 eV; (0/−1) unsettled at 2.26 eV. That study's energy at a charge of 0 isn't plain r²SCAN's, whose self-interaction tends to spread a carrier. The trapped electron's energy is taken from its orbital, as calculated in the same structure without that carrier. Not all of that study's levels are settled.", "At a charge of +1, it has 3 Al at 1.94 Å, where P had 4 Al at 2.37 Å (of which 1 Al is now 3.44 Å away), and lies 0.5 Å off the site. At a charge of 0, with one unpaired electron and 35% of the atoms' spin on one Al, it has 3 Al at 1.92 Å, where P had 4 Al at 2.37 Å (of which 1 Al is now 3.13 Å away), and lies 0.6 Å off the site. At a charge of −1, it has 3 Al at 1.85 to 2.00 Å, where P had 4 Al at 2.37 Å (of which 1 Al is now 3.02 Å away), and lies 0.8 Å off the site, and one Al atom has moved 0.7 Å towards the defect's site.", "The defect's own relaxation in HSE06 gained 0.00 eV at +1, 0.01 eV at 0 and 0.01 eV at −1. With self-interaction taken out, the study in r²SCAN traps an electron 0.69 eV from the conduction-band bottom, at a charge of 0. Methods can differ by half an eV or more on such a carrier, even on one structure.", "At a charge of 0 the defect can capture a hole from the valence-band top, which frees 1.76 eV. The atoms then move, by 2.3 amu^½ Å in mass-weighted distance, and give 0.54 eV to phonons, so the emission peaks at 1.22 eV. That relaxation includes its change of +0.07 eV from the first supercell to the larger one in r²SCAN. Of the first supercell's 0.47 eV, 0.07 eV is the correction for the cell's size, mostly for the ions' polarisation beyond it. The motion and its forces are only those within the cell. By the forces that set off that motion, the phonons' mean energy is 38 meV, and so the Huang–Rhys factor is 14. That makes the band 0.34 eV wide at half its height in the cold, and 0.43 eV at 300 K. The two states' parabolas cross 0.68 eV up, which is the classical barrier to capture without light. Any error in HSE06's gap passes into these energies. Stiff modes rule the phonons' mean energy, so the Huang–Rhys factor is a lower bound. This hybrid's light, as it's calculated here, wasn't checked against measurement."], "on DD-RSH-CAM": ["Our DFT code then relaxed the perfect cell and four of the defect's structures in DD-RSH-CAM, on the same lattice. The perfect cell's atoms hardly moved. The valence-band top is the perfect cell's highest level, moved by DD-RSH-CAM's step from its k-point to the true top, and the gap of 2.5 eV is DD-RSH-CAM's by our DFT code. DD-RSH-CAM's share of exact exchange falls from 100% at short range to 14% at long range, which is the inverse of the crystal's electronic permittivity, and is half way between at 0.4 Å.", "At each structure's end our DFT code searched for a lower electronic state, with the net spin free. The atoms were held in that search, so it can miss a state that is lower only once they have moved. For the states that count it found none more than 0.03 eV lower.", "With r²SCAN, VASP also relaxed the states that are stable or nearly so in a larger supercell, of 128 atoms whose images lie 15.5 Å apart, and corrected them likewise. That changed their energies by −0.07 eV at +1, −0.08 eV at 0 and −0.15 eV at −1. DD-RSH-CAM wasn't run in that cell, and its energies at those charges are given the same changes. Any other charge takes the change of the nearest one that was repeated without a trapped carrier. Where its own electron is spread and not trapped, that state takes the change of the one without it.", "Counting from the valence-band top, the study from r²SCAN's energies, in HSE06's gap of 2.3 eV, has (+1/0) at 1.59 eV; (0/−1) unsettled at 2.26 eV. That puts (+1/0) 0.69 eV below HSE06's conduction-band bottom. That study's energy at a charge of 0 isn't plain r²SCAN's, whose self-interaction tends to spread a carrier. The trapped electron's energy is taken from its orbital, as calculated in the same structure without that carrier. Not all of that study's levels are settled.", "At a charge of +1, it has 3 Al at 1.94 Å, where P had 4 Al at 2.37 Å (of which 1 Al is now 3.45 Å away), and lies 0.5 Å off the site. At a charge of 0, with one unpaired electron and 34% of the atoms' spin on one Al, it has 3 Al at 1.90 Å, where P had 4 Al at 2.37 Å (of which 1 Al is now 3.13 Å away), and lies 0.6 Å off the site. At a charge of −1, it has 3 Al at 1.83 to 1.98 Å, where P had 4 Al at 2.37 Å (of which 1 Al is now 3.02 Å away), and lies 0.8 Å off the site, and one Al atom has moved 0.7 Å towards the defect's site.", "The defect's own relaxation in DD-RSH-CAM gained 0.01 eV at +1, 0.03 eV at 0 and 0.03 eV at −1. With self-interaction taken out, the study in r²SCAN traps an electron 0.69 eV from the conduction-band bottom, at a charge of 0. Methods can differ by half an eV or more on such a carrier, even on one structure.", "Of that relaxation, 0.07 eV is the correction for the cell's size, mostly for the ions' polarisation beyond it. The motion and its forces are only those within the cell. By the forces that set off that motion, the phonons' mean energy is 37 meV, and so the Huang–Rhys factor is 14. That makes the band 0.33 eV wide at half its height in the cold, and 0.41 eV at 300 K. The two states' parabolas cross 0.85 eV up, which is the classical barrier to capture without light. Any error in DD-RSH-CAM's gap passes into these energies. Stiff modes rule the phonons' mean energy, so the Huang–Rhys factor is a lower bound. This hybrid's light, as it's calculated here, wasn't checked against measurement."]}, "run_times": ["HSE06 single point, with a search for lower states, in our DFT code, 2 runs (54 atoms): 76 to 130 s each on 8 vCPUs (AMD EPYC, Intel Xeon).", "HSE06 relaxation, with a search for lower states, in our DFT code, 5 runs (54 atoms): 85 to 698 s each on 8 vCPUs (Intel Xeon).", "HSE06 band edges of the host in our DFT code (2 atoms): 13 s on 16 vCPUs (Intel Xeon).", "DD-RSH-CAM single point, with a search for lower states, in our DFT code, 2 runs (54 atoms): 162 to 991 s each on 8 vCPUs (Intel Xeon).", "DD-RSH-CAM relaxation, with a search for lower states, in our DFT code, 5 runs (54 atoms): 95 to 926 s each on 8 vCPUs (AMD EPYC, Intel Xeon).", "DD-RSH-CAM band edges of the host in our DFT code (2 atoms): 37 s on 16 vCPUs (Intel Xeon).", "HSE06 single point of a reference in our DFT code, 2 runs (2 to 4 atoms): 10 to 20 s each on 8 vCPUs (AMD EPYC).", "r²SCAN single point, with a search for lower states, in our DFT code, 4 runs (54 atoms): 66 to 95 s each on 8 vCPUs (Intel Xeon).", "r²SCAN single point of a reference in our DFT code, 2 runs (2 to 4 atoms): 3 to 9 s each on 8 vCPUs (AMD EPYC)."]}